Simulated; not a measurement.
{"step": "BHCl2* → BHCl* + Cl*", "face": "Ru(0001)", "about": "Part of a network of reactions for the thermal atomic layer deposition of Ru on itself. The slab was cut from the crystal at rev-vdW-DF2's lattice (a = 2.711, c = 4.276 Å), and is 6.4 Å thick, with its lowest 50% of atoms held. In rev-vdW-DF2's tests of this slab with Cl, CO and an adatom, a finer k-mesh than the energies' moved an energy of adsorption by up to 0.01 eV (0.5%), a wider cell (where the site was the same) by 0.01 eV (0.6%), and more held layers by 0.07 eV (3.3%), where the percentages are of those energies' mean size.", "method": "Plane-wave PAW DFT in our DFT code. rev-vdW-DF2 made the structures and vibrations, from starts that learned potentials proposed, and r²SCAN+rVV10, optB88-vdW and RPBE are single points on those structures. optB88-vdW is close kin to rev-vdW-DF2, so their agreement shows little, and RPBE has no dispersion, so it binds large fragments too weakly. A star marks what is adsorbed. Each fragment is alone in its cell on a clean face, where a film that grows is crowded and rough. Energies are electronic, with no zero-point energy unless they say so. The slab is Ru64, with its lowest 32 atoms held, in a cell of 1.02 nm² by 22.5 Å, with a dipole correction. Its k-mesh is 2×2 shifted for structures and 3×3 shifted for energies, which are extrapolated from a Gaussian smearing of 0.2 eV. Each energy had a search for lower electronic states. rev-vdW-DF2's also tested for a magnet, and the other methods have spin only where it found one. Wavenumbers are with the slab held still, so by the reduced mass the stretch of a bond to one of its atoms is too low, by up to about half where that atom is much the lighter. Reactants and products are each at their lowest found, and apart, from runs that aren't among those timed here. Free molecules and solids were relaxed in rev-vdW-DF2 too, in cells and meshes of their own, and each method has one cutoff for them and the slab. Atoms count as bonded within 1.22 times the sum of their covalent radii plus 0.1 Å, and hollows of different stacking aren't told apart.", "search": "The learned potential PET-MAD began 18 scans and 40 guesses with the bonds half made, and refined the lowest, which it also tried at 24 other places. Another learned potential climbed from 32 copies of the lowest tops. DFT tried 3 of the lowest paths, and a lower one may exist. Moves between sites and conformers are taken to be faster than the step. One calculator jumped between all these structures, which is the likely cause of any warning on its trajectory's energy.", "known_errors": ["Against 15 barriers of small molecules on Ru, Rh, Ir and NiAl, derived from measurements (three are those of functionals that match molecular beams, one of them RPBE), the mean absolute error was 0.41 eV (46% of the mean size) in rev-vdW-DF2, 0.50 (55%) in r²SCAN+rVV10, 0.35 (39%) in optB88-vdW and 0.16 (18%) in RPBE. On average rev-vdW-DF2 put the 7 from the gas 0.56 eV (77%) too low, the 5 splittings on the surface 0.29 eV (31%) too low and the 3 recombinations 0.28 eV (22%) too high. In rev-vdW-DF2, 29 differences between them of over 0.2 eV (0.87 on average) were 58% off, and 86% had the right sign. So rev-vdW-DF2 missed our pass mark (0.2 eV and 25%, with differences under 50% off and 85% right in sign). RPBE met it. Trends between faces are barely tested. No measured case had a halogen, a precursor or a large ligand, or was on Mo or a silicide.", "A random 162 steps were searched again on PET-MAD alone, about three times as hard and from another seed. In rev-vdW-DF2 its top was over 0.1 eV lower (about 14% of a typical barrier) in 24, and that much higher in 11. Only 10 of the lower ones were converged saddles that lead to the products, and those were at most 0.5 eV lower.", "As a test of the program alone, VASP made r²SCAN+rVV10 single points on the same structures for 1099 steps of smaller fragments without spin. Its barriers differed from our DFT code's by a mean 0.004 eV (0.6% of their mean size), and by at most 0.03."], "outcome": "The top is a saddle that was converged on DFT's forces, with a negative curvature along its mode. DFT relaxations from its two sides gave the structures before and after it. Those could stop at 0.05 eV/Å, so either may be a shelf and no true minimum.", "top_above_the_reactants_eV": {"rev-vdW-DF2": 0.08, "r²SCAN+rVV10": 0.07, "optB88-vdW": 0.08, "RPBE": 0.1, "range": "0.03 eV, of values near zero (0.01 eV without RPBE)"}, "top_above_the_free_molecule_eV": {"rev-vdW-DF2": -2.07, "r²SCAN+rVV10": -2.47, "optB88-vdW": -1.91, "RPBE": -0.94, "range": "1.53 eV, 83% of their mean size (0.56 eV without RPBE)", "signs": "agree"}, "reaction_energy_eV": {"rev-vdW-DF2": -0.78, "r²SCAN+rVV10": -0.86, "optB88-vdW": -0.75, "RPBE": -0.7, "range": "0.16 eV, 21% of their mean size (0.11 eV without RPBE)", "signs": "agree"}, "rates": {"about": "By transition-state theory, at kT/h over the highest in free energy of the top and the two sides, with no tunnelling, diffusion or count of equivalent paths. Where two fragments meet, a constant is per site, and is to be multiplied by both coverages. The adsorbate's atoms vibrate harmonically on a rigid slab, with imaginary modes and those under 50 cm⁻¹ raised to that, which understates the entropy of what is loosely bound.", "°C": [200, 300, 400], "forward": {"rev-vdW-DF2_zero_point_change_to_the_top_eV": -0.02, "rev-vdW-DF2_prefactor_over_the_top_at_300_°C_per_s": "5.1e+12", "log10_rate_constant_per_s": {"rev-vdW-DF2": [12.0, 12.2, 12.3], "r²SCAN+rVV10": [12.2, 12.3, 12.4], "optB88-vdW": [12.0, 12.2, 12.3], "RPBE": [11.8, 12.0, 12.1], "range": [0.4, 0.3, 0.3], "range_without_RPBE": [0.2, 0.1, 0.1]}}, "backward": {"rev-vdW-DF2_zero_point_change_to_the_top_eV": -0.01, "rev-vdW-DF2_prefactor_over_the_top_at_300_°C_per_s": "6.1e+12", "log10_rate_constant_per_s": {"rev-vdW-DF2": [3.7, 5.3, 6.4], "r²SCAN+rVV10": [3.0, 4.7, 5.9], "optB88-vdW": [4.0, 5.5, 6.6], "RPBE": [4.3, 5.8, 6.8], "range": [1.3, 1.1, 0.9], "range_without_RPBE": [1.0, 0.8, 0.7]}}, "from_the_gas": {"about": "Of an ideal gas that is trapped at every collision, and then either leaves or takes this step, on 15 sites a nm².", "collisions_per_site_and_s_at_10_Pa": [8900.0, 8100.0, 7400.0], "log10_chance_per_collision": {"rev-vdW-DF2": [0.0, 0.0, 0.0], "r²SCAN+rVV10": [0.0, 0.0, 0.0], "optB88-vdW": [0.0, 0.0, 0.0], "RPBE": [0.0, 0.0, 0.0], "range": [0.0, 0.0, 0.0], "range_without_RPBE": [0.0, 0.0, 0.0]}}}, "in_rev-vdW-DF2": {"apart": {"BHCl2*": "Cl to 1 Ru (×2); B to 3 Ru; H to 1 Ru", "BHCl*": "B to 3 Ru; H to 1 Ru; Cl to 1 Ru", "Cl*": "Cl to 3 Ru"}, "along_the_path": {"before": {"eV_against_the_top_on_the_structures_mesh": -0.08, "parting_B2–Cl4_Å": 1.9, "bonded": "Cl to 1 Ru (×2); B to 3 Ru; H to 1 Ru"}, "top": {"eV_against_the_top_on_the_structures_mesh": 0.0, "parting_B2–Cl4_Å": 2.17, "bonded": "Cl to 1 Ru (×2); B to 3 Ru; H to 1 Ru"}, "after": {"eV_against_the_top_on_the_structures_mesh": -0.63, "parting_B2–Cl4_Å": 3.02, "bonded": "Cl to 1 Ru; B to 3 Ru; H to 1 Ru; Cl to 3 Ru"}}, "at_the_top": {"bonds_to_the_slab_Å": {"Cl1–Ru(s)": [2.53], "B2–Ru(s)": [2.12, 2.18, 2.28], "H3–Ru(s)": [1.77], "Cl4–Ru(s)": [2.42]}, "own_bonds_Å": {"Cl1–B2": 1.85, "B2–H3": 1.35, "B2–Cl4": 2.17}, "bader_charge_e": -0.49, "bader_charges_e": {"Cl1": -0.58, "B2": 0.89, "H3": -0.35, "Cl4": -0.44}, "work_function_eV": {"clean": 5.3, "with_it": 5.11}, "d_band_centre_of_the_bonded_atoms_when_clean_eV": -1.46, "largest_move_of_a_slab_atom_Å": 0.1, "wavenumbers_cm-1": "162i 46 96 135 188 245 301 416 655 678 1255 1704", "structure_Å": "Cl1 0.00 0.00 2.59; B2 -0.11 -1.51 1.52; H3 -1.26 -2.15 1.80; Cl4 1.27 -2.96 2.36; Ru(s) -0.05 0.25 0.07; Ru(s) -1.47 -2.19 0.04; Ru(s) 1.36 -2.20 0.07"}}, "notes": ["No barrier was sought between the gas and its adsorbed state."], "run_times": ["a search for a fragment's poses with the learned potential PET-MAD (68 atoms): 504 s on 16 vCPUs (Intel Xeon).", "a search for a step's saddles with the learned potential PET-MAD (68 atoms): 335 s on 16 vCPUs (Intel Xeon).", "rev-vdW-DF2 search for a saddle and its ends in our DFT code, with the learned potential PET-MAD choosing the steps, 2 runs (68 atoms): 294 to 1,672 s each on 16 vCPUs (AMD EPYC, Intel Xeon).", "rev-vdW-DF2 relaxation of a slab in our DFT code (64 atoms): 29 s on 16 vCPUs (AMD EPYC).", "rev-vdW-DF2 single point on a slab in our DFT code, with a search for lower electronic states, 3 runs (64 to 68 atoms): 16 to 551 s each on 16 vCPUs (AMD EPYC, Intel Xeon).", "r²SCAN+rVV10 single point on a slab in our DFT code, with a search for lower electronic states, 2 runs (64 to 68 atoms): 130 to 232 s each on 16 vCPUs (AMD EPYC, Intel Xeon).", "optB88-vdW single point on a slab in our DFT code, with a search for lower electronic states, 2 runs (64 to 68 atoms): 32 to 47 s each on 16 vCPUs (AMD EPYC).", "RPBE single point on a slab in our DFT code, with a search for lower electronic states, 2 runs (64 to 68 atoms): 24 to 75 s each on 16 vCPUs (AMD EPYC, Intel Xeon).", "searches for saddles and their ends with a learned potential, and not DFT (68 atoms): 14 s on one shared H100.", "rev-vdW-DF2 force constants of an adsorbate by finite differences in our DFT code (68 atoms): 788 s on 16 vCPUs (Intel Xeon)."]}